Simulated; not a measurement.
{"property": "capture of carriers at a defect's level", "host": "α-quartz SiO₂", "formula": "SiO2", "space_group": "P3_221", "defect": "P on a site of Si next to S on a site of O", "symbol": "P_Si–S_O", "level": "(+2/+1)", "series": ["Capture at the levels of P_Si–S_O in α-quartz SiO₂", "Capture at the (+2/+1) level of P_Si in α-quartz SiO₂, alone and with a neighbouring defect", "Capture at the (+2/+1) level of S_O in α-quartz SiO₂, alone and with a neighbouring defect"], "method": "Every value is calculated by DFT, and not measured, in our plane-wave PAW DFT code. Each is under its method's name: the screened hybrid HSE06; DD-r²SCAN, which is r²SCAN with a share of 1/ε∞ = 0.417 of unscreened exact exchange; the middle-range hybrid HISS; or plain r²SCAN, whose gap is too narrow. The cell has 144 sites, on r²SCAN's lattice, with one mean-value k-point and smooth cutoffs centred on 510 eV (HSE06 and HISS) and 540 eV (DD-r²SCAN and r²SCAN). Each charge's start came from a search of many sites, shapes and spins in r²SCAN and HSE06, on an earlier build. HSE06 relaxed those starts. To find two states that a downhill path joins, one charge's structure is then given the other charge and relaxed. Each method relaxed both states at those spins, and followed each along the line through the minima, with closed shells kept unpolarised. Lower electronic states were searched for at both minima's structures, and not at the other points. The points take a looser SCF tolerance than the default, which moved a test's energy by under 0.2 meV. Where the carrier leaves its orbital on the defect, the difference of the two curves is extended as a straight line. Levels have Kumagai and Oba's correction (Phys. Rev. B 89, 195205), and count from that method's own band edges. The ions beyond the cell are added, as a second vibration that a point charge displaces, to the relaxation energies, Huang–Rhys factors, light, barriers and cross-sections. Cross-sections follow Alkauskas, Yan and Van de Walle (Phys. Rev. B 90, 075202), on each method's anharmonic curves. All take HSE06's electron–phonon coupling with the bands within 26 meV of the edge, uncorrected for the cell's charge, and a point charge's Sommerfeld factor at HSE06's harmonic mean mass. That analysis is by our own code. There is no spin–orbit coupling, dispersion term, vibrational entropy or narrowing of the gap by vibrations.", "lab_check": {"result": "This kind missed most of the marks that were set before it was compared with measurements. Only its levels passed. The figures are HSE06's, mostly for Si, Ge and GaN, and no gate oxide or silicon nitride was checked.", "levels": "Passed in HSE06 and DD-r²SCAN, and missed in the other two. 55 of 57 were found, and missed by 0.13 eV on average (10% of the gap), and by up to 0.67. DD-r²SCAN's missed by 0.13, HISS's by 0.18 and r²SCAN's by 0.28. Differences within a host missed by 0.14 eV, which is 90% of their mean size, though those over 0.2 eV had the right sign in 93% of pairs. The only three in oxides (Ga₂O₃ and ZnO) were all about 0.4 eV too shallow (34 to 71% of their depth). HSE06's gaps of GaN and AlN are 8% too narrow, and the other hybrids' 5 to 16% too wide. Oxides' gaps may be further off.", "relaxation_energies": "Missed. 20 were too large by 0.17 eV on average (53% of the measured mean), as an offset and not a factor, and the other hybrids' were larger still. In GaN about 0.07 eV of that comes from how the measured ones are defined. Changes within a host were good to 28%, and those over 0.1 eV had the right sign in 96% of pairs. Ten phonon energies were 37% too low, largely as they leave out the ions beyond the cell.", "light": "Missed. All 16 energies were too low, by 0.45 eV on average (17%; DD-r²SCAN's missed by 12% and HISS's by 11%) and by up to 1.3 in ZnO, though changes over 0.2 eV within a host all had the right sign. Ten widths in GaN were within 11% on average, but their order was unreliable.", "cross_sections": "Missed badly. 30 of 44 got a value. The 16 that release under three times their relaxation energy were off by a median factor of 10, and by up to 10⁵. The other 14 were off by a median factor of about 6,000, and by up to 10¹⁰ or more, nearly all too low, as were all 7 at attractive centres.", "barriers": "Missed. The cross-sections' own had a value for only 11, which missed by 0.02 eV on average, or as much as their size. Of the 16 classical barriers on the curves, 8 were under 0.1 eV, and the rest were 0.12 to 2.3 eV. So a high barrier or a small cross-section here doesn't show that the real capture is slow."}, "known_error": "A random sample, of 69 levels of 25 defects, was repeated in HSE06 in a cell about twice as large, at one k-point. In gaps over 2 eV the levels moved by 0.3% of the gap on average, the relaxation energies by 1.5% of their mean and the barriers by 5% of theirs. In narrower gaps those were 1.3%, 7% and 27%, the last mostly in a few cases. Cross-sections typically moved under twofold, but at worst by over 10⁵ (in Ge). By the later, fuller set of those repeats, about one in nine distances between the minima, and one in seven Huang–Rhys factors, moved by 10% or more. Searching 26 crossings in all coordinates changed their barriers by about 20% of their mean, and lowered 5 by over 0.1 eV. In a small cell, VASP's HSE06 repeated 172 sums of the two relaxation energies to 0.3% of their mean in the wider gaps, and to 0.5% in the narrower. In one more it ended in another electronic state, and was 55% higher. A barrier that rests on an extended curve is rough. Searching 61 defects again, with three times the random moves, found a lower state at 7 of their 183 stable charges (4%).", "definitions": "Q is the mass-weighted distance along the straight line from the higher charge's minimum (x = 0) to the lower's (x = 1). A charge's relaxation energy is its energy at the other's structure above its own minimum. Its phonon energy is from the cell's curvature along Q about that minimum, and its Huang–Rhys factor counts the phonons in its relaxation. A barrier on the curves is the least classical energy at which the two states meet, with the carrier at its band's edge. Tunnelling or a crossing off the line can make a real activation energy far lower, and a repulsive centre's field adds to it. Marcus's is (released − λ)²/4λ, for the mean relaxation energy λ, where the two are within twofold. A capture is inverted if it releases more than the final charge's relaxation energy. Light's energies are vertical ones, between the level and that band's edge. They're given where they lie in the gap and both charges keep the carrier on the defect, and don't show that it glows. A width is at half height, for a Gaussian. It takes one vibration along the line for all those in the cell, and so is narrower than they would give wherever soft and stiff ones both take part. A cross-section is for direct capture by many phonons alone, into one final structure, and is the coefficient over √(3kT/m), with the density-of-states mass. It leaves out capture through excited or hydrogen-like states, other vibrations, Auger capture and light, so a real one can be far larger. The carrier is taken to be in its band, though many oxides trap holes by themselves. A host's atom between the sites, with an empty site beside it, has sometimes just swung aside by about 1 Å, with its bonds whole. A small v is a vacancy.", "notes_with_values_in_HSE06_unless_they_name_another_method": ["Some of these results are doubtful; see the notes after them."], "band_gap_eV": {"HSE06": 7.82, "DD-r²SCAN": 10.58, "HISS": 8.97, "r²SCAN": 6.61}, "level_above_valence_band_eV": {"HSE06": 0.08, "DD-r²SCAN": 1.65, "HISS": 0.66, "r²SCAN": -0.61}, "distance_between_the_minima_u½Å": {"HSE06": 1.88, "DD-r²SCAN": 1.88, "HISS": 1.86, "r²SCAN": 1.8}, "longest_move_of_an_atom_Å": {"HSE06": 0.14, "DD-r²SCAN": 0.14, "HISS": 0.14, "r²SCAN": 0.13}, "part_of_each_relaxation_energy_from_ions_beyond_the_cell_eV": 0.33, "states": [{"charge": 2, "net_spin_μB": 1, "structure_in_HSE06": "One S lies 0.66 Å from a 2-fold site of O, with 1 P at 2.10 Å, 1 Si at 2.24 Å and 4 O at 2.79 to 2.86 Å. One P lies on a 4-fold site of Si, with 3 O at 1.51 Å and 1 S at 2.10 Å. Those two atoms are 2.10 Å apart.", "relaxation_is_a_rough_one_from_an_extended_curve_in": "r²SCAN", "relaxation_energy_eV": {"HSE06": 0.97, "DD-r²SCAN": 1.16, "HISS": 1.13, "r²SCAN": 0.83}, "phonon_energy_meV": {"HSE06": 39, "DD-r²SCAN": 43, "HISS": 43, "r²SCAN": 33}, "Huang_Rhys_factor": {"HSE06": 19.0, "DD-r²SCAN": 22.0, "HISS": 21.0, "r²SCAN": 18.0}}, {"charge": 1, "net_spin_μB": 0, "structure_in_HSE06": "One S lies 0.64 Å from a 2-fold site of O, with 1 P at 2.00 Å and 1 Si at 2.13 Å. One P lies on a 4-fold site of Si, with 3 O at 1.53 to 1.54 Å and 1 S at 2.00 Å. Those two atoms are 2.00 Å apart.", "relaxation_energy_eV": {"HSE06": 1.11, "DD-r²SCAN": 1.22, "HISS": 1.2, "r²SCAN": 0.95}, "phonon_energy_meV": {"HSE06": 44, "DD-r²SCAN": 48, "HISS": 47, "r²SCAN": 41}, "Huang_Rhys_factor": {"HSE06": 20.0, "DD-r²SCAN": 21.0, "HISS": 21.0, "r²SCAN": 18.0}}], "electron_capture": {"reaction": "P_Si–S_O(+2) + e⁻ → P_Si–S_O(+1)", "centre": "attractive", "energy_released_eV": {"HSE06": 7.74, "DD-r²SCAN": 8.93, "HISS": 8.31, "r²SCAN": 7.22}, "barrier_on_the_curves_eV": {"HSE06": "over 2.5", "DD-r²SCAN": "over 2.5", "HISS": "over 2.5", "r²SCAN": "over 2.5"}, "Marcus's_barrier_eV": {"HSE06": "over 2.5", "DD-r²SCAN": "over 2.5", "HISS": "over 2.5", "r²SCAN": "over 2.5"}, "emitted_light_eV": {"HSE06": 6.63, "DD-r²SCAN": 7.72, "HISS": 7.12, "r²SCAN": 6.27}, "its_width_at_0_K_eV": {"HSE06": 0.64, "DD-r²SCAN": 0.67, "HISS": 0.67, "r²SCAN": 0.62}, "absorbed_light_that_frees_the_carrier_eV": {"DD-r²SCAN": 10.09}, "doubts_on_the_cross_section": "In HSE06 the capture releases over three times its relaxation energy, where one vibration gives far too little, and other routes usually take over. An attractive centre often captures much faster through its hydrogen-like states.", "direct_multiphonon_cross_section_at_300_K_cm²": {"HSE06": "under 1e-24", "DD-r²SCAN": "under 1e-24", "HISS": "under 1e-24", "r²SCAN": "under 1e-24"}, "in_HSE06": {"coupling_eV_per_u½Å": 0.0074, "coupling_taken_at": "P_Si–S_O(+1)", "Sommerfeld_factor_at_300_K": 51.0}}, "hole_capture": {"reaction": "P_Si–S_O(+1) + h⁺ → P_Si–S_O(+2)", "centre": "repulsive", "energy_released_eV": {"HSE06": 0.08, "DD-r²SCAN": 1.65, "HISS": 0.66, "r²SCAN": -0.61}, "barrier_on_the_curves_eV": {"DD-r²SCAN": 0.06, "HISS": 0.05}, "Marcus's_barrier_eV": {"HSE06": 0.22, "DD-r²SCAN": 0.04, "HISS": 0.05, "r²SCAN": 0.63}, "emitted_light_eV": {"DD-r²SCAN": 0.49}, "absorbed_light_that_frees_the_carrier_eV": {"HSE06": 1.19, "DD-r²SCAN": 2.86, "HISS": 1.86, "r²SCAN": 0.33}, "doubts_on_the_cross_section": "A point charge overstates the repulsion of so heavy or weakly screened a carrier.", "direct_multiphonon_cross_section_at_300_K_cm²": {"HSE06": "under 1e-24", "DD-r²SCAN": "under 1e-24", "HISS": "under 1e-24", "r²SCAN": "under 1e-24"}, "in_HSE06": {"coupling_eV_per_u½Å": 0.0072, "coupling_taken_at": "P_Si–S_O(+2)", "Sommerfeld_factor_at_300_K": 4.2e-10}}, "agreement_between_methods": {"the_level_lies": {"in the gap's lower half": "HSE06, DD-r²SCAN and HISS", "outside the gap": "r²SCAN"}, "the_lower_barrier_on_the_curves_is": {"the hole's": "HSE06, DD-r²SCAN, HISS and r²SCAN"}, "the_electron's_capture_is": {"inverted": "HSE06, DD-r²SCAN, HISS and r²SCAN"}, "the_hole's_capture_is": {"not inverted": "HSE06, HISS and r²SCAN", "inverted": "DD-r²SCAN"}, "range_of_λ_among_the_hybrids_as_percent_of_its_mean": 13}, "atoms_in_HSE06": {"orbital_that_takes_the_carrier": "By Löwdin's projections at x = 0.5 and one k-point, which can make like atoms differ, it has 74% on S1 (mostly p), and 1% on the half of the atoms that is furthest from the defect.", "bonds_and_near_distances_that_change_most_Å_from_+2_to_+1": ["Si1–S1 2.243 → 2.129", "S1–P1 2.095 → 1.996", "Si2–O3 1.699 → 1.667", "Si4–O2 1.718 → 1.686", "O1–Si3 1.716 → 1.686", "O2–P1 1.511 → 1.535"], "columns": "atom | place at x = 0, in Å from the defect's middle | move to x = 1, in Å | moments at x = 0 and 1, in μB | Bader charges likewise", "nearest_atoms": ["S1 | -0.53 -0.57 0.70 | -0.01 0.02 -0.06 | 0.74 0.00 | -0.46 -1.07", "P1 | 0.53 0.57 -0.70 | -0.03 -0.01 0.05 | 0.03 0.00 | 3.55 3.49", "O1 | -0.14 1.85 -1.12 | 0.02 0.03 0.02 | 0.00 0.00 | -1.60 -1.62", "O2 | 1.82 0.84 0.05 | 0.05 0.01 -0.05 | 0.03 0.00 | -1.60 -1.62", "O3 | 0.62 -0.41 -1.85 | 0.07 0.08 -0.04 | 0.03 0.00 | -1.60 -1.63", "Si1 | -2.46 0.38 1.35 | 0.12 -0.01 -0.05 | 0.02 0.00 | 3.26 3.25", "O4 | -0.69 -3.38 0.20 | 0.00 -0.13 -0.03 | 0.03 0.00 | -1.66 -1.68", "Si2 | 1.50 -1.73 -2.46 | 0.00 0.05 0.01 | 0.00 0.00 | 3.35 3.35", "Si3 | -1.12 2.57 -2.33 | 0.03 -0.01 0.03 | 0.00 0.00 | 3.35 3.35", "Si4 | 2.88 0.32 1.29 | -0.04 0.02 -0.02 | 0.00 0.00 | 3.35 3.35"]}, "curves_in_HSE06": {"columns": "x | Q in u½Å | the cell's energy in eV above its own minimum, of P_Si–S_O(+2) | of P_Si–S_O(+1). Brackets mark a point that the curve leaves out, as one charge's electrons are changing their state there or before it, and a dash one that wasn't obtained.", "points": ["-2.02 | -3.80 | 2.597 | 6.390", "-1.48 | -2.78 | 1.396 | 4.391", "-0.96 | -1.80 | 0.596 | 2.820", "-0.46 | -0.86 | 0.138 | 1.608", "0.00 | 0.00 | 0.000 | 0.775", "0.25 | 0.47 | 0.041 | 0.442", "0.50 | 0.94 | 0.165 | 0.200", "0.75 | 1.41 | 0.369 | 0.051", "1.00 | 1.88 | 0.639 | 0.000", "1.42 | 2.67 | (1.122) | 0.147", "1.84 | 3.46 | – | 0.610", "2.26 | 4.25 | – | 1.410", "2.69 | 5.06 | – | 2.610"]}, "host_crystal": {"primitive_cell_Å": ["4.9192 0.0000 0.0000", "-2.4596 4.2602 0.0000", "0.0000 0.0000 5.4160"], "supercell_matrix": [[-2, 1, 0], [-2, -3, 0], [2, 1, 2]], "nearest_image_Å": 13, "means_over_directions_in_r²SCAN": {"optical_permittivity": 2.4, "static_permittivity": 4.5, "mean_longitudinal_optical_phonon_meV": 124}, "masses_of_one_band_and_valley_in_HSE06": {"electron": {"density_of_states": 0.49, "harmonic_mean": 0.49}, "hole": {"density_of_states": 4.2, "harmonic_mean": 3.0}}}, "notes_on_the_results": {"notes_with_values_in_HSE06_unless_they_name_another_method": ["In the search for starts this pair at +2 lay above its separated parts at every Fermi level, so there it isn't bound, and would last only while they can't move.", "In r²SCAN the level lies outside the gap, so one of the two charges would give up its carrier to a band.", "A level that involves a strongly relaxed state can depend on the cell. "]}, "run_times": ["HSE06 relaxation and search for lower electronic states in our DFT code, 3 runs (144 atoms): 17 to 20 s each on one H100.", "HSE06 in our DFT code: both charges' relaxations, the points of both curves, and the searches for lower electronic states (144 atoms): 133 s on one H100.", "HSE06 relaxation of the perfect supercell, and band edges in the primitive cell, in our DFT code (144 atoms): 15 s on one H200.", "HSE06 electron–phonon couplings with the band edges in our DFT code (144 atoms): 110 s on one H100.", "DD-r²SCAN in our DFT code: both charges' relaxations, the points of both curves, and the searches for lower electronic states (144 atoms): 268 s on one H100.", "DD-r²SCAN relaxation of the perfect supercell, and band edges in the primitive cell, in our DFT code (144 atoms): 14 s on one H200.", "HISS in our DFT code: both charges' relaxations, the points of both curves, and the searches for lower electronic states (144 atoms): 210 s on one H100.", "HISS relaxation of the perfect supercell, and band edges in the primitive cell, in our DFT code (144 atoms): 24 s on one H200.", "r²SCAN in our DFT code: both charges' relaxations, the points of both curves, and the searches for lower electronic states (144 atoms): 537 s on 32 vCPUs (AMD EPYC 9755).", "r²SCAN relaxation of the perfect supercell, and band edges in the primitive cell, in our DFT code (144 atoms): 10 s on 32 vCPUs (AMD EPYC)."]}